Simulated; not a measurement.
{"material": "amorphous Ti₇₁Ta₂₉ oxide", "family": "optical oxide films and glasses", "design": {"base": "Ti", "second": "Ta", "second_percent": 29, "third": null, "third_percent": 0, "fourth": null, "fourth_percent": 0}, "nominal_atomic_percent": {"O": 68.2, "Ta": 9.22, "Ti": 22.58}, "method": "One cell of this glass, which learned potentials quenched from the melt and DFT then relaxed. One cell's values scatter about the glass's. Springs kept the hot anions from pairing. So fast a quench leaves more disorder than a real glass has, and the composition may really crystallise or unmix. VASP then calculated the cells in r²SCAN+rVV10 at one k-point, without spin. A cell counts as relaxed if no force is over 0.15 eV/Å. A learned potential proposes how the ions follow a strain or a field, and directions in which it slides are pinned. That can leave one cell's modulus a fifth too high. The moduli are Voigt's averages, an upper bound. Neighbours are counted within 1.32 times the cation's usual distance to its three nearest anions, and their means are over the cations. The mean bond length averages each kind of bond's median. The formation energy is from the elements' crystals and molecules, whose runs had their own cutoff and k-meshes, with no correction. The electrons' responses are plain r²SCAN's. The spectrum is of independent electrons on a finer mesh, with the empty bands raised by HSE06's shift. Tauc's line is fitted where α is 30,000 to 200,000 per cm, and no gap is given where it ends well below the cells' lowest transitions. The index is at 633 nm, from ε∞ in a finite field, with that spectrum's dispersion.", "check_against_measurements": {"summary": "Against measurements on dense films and bulk glasses of oxides and oxynitrides, this method's mean error, and its root-mean-square error in a change, were: density 1% low and 5% (45 cases); Young's modulus 18% low and 21% (29 cases); index 1% high and 3% (34 cases); dielectric constant κ 3% low and 37% (76 cases); Tauc gap 13% low and 23% (31 cases, and 1 with no value). Over amorphous materials of all sorts, they were 1% high and 2% for 50 bond lengths, and 1% high and 13% for 53 coordination numbers. No formation energy or thermal conductivity was compared.", "properties": {"density": {"bar": "met", "least_change_taken_as_resolved": "12%"}, "Young's modulus": {"bar": "missed, with an error in a change of 21% (23% among films), against a bar of 11% and 64% for predicting no change", "least_change_taken_as_resolved": "26%"}, "refractive index": {"bar": "missed, with an error in a change of 4.1% among films, against a bar of 3.5% and 19% for predicting no change", "least_change_taken_as_resolved": "7%"}, "dielectric constant κ": {"bar": "missed, with an error in a change of 37% (45% among films), against a bar of 15% and 90% for predicting no change", "least_change_taken_as_resolved": "57%"}, "Tauc gap": {"bar": "missed, with an error in a change of 23%, against a bar of 9% and 39% for predicting no change", "least_change_taken_as_resolved": "26%"}, "mean bond length": {"bar": "missed, with an error in a change of 2.7% among films, against a bar of 2% and 22% for predicting no change", "least_change_taken_as_resolved": "4%"}, "mean coordination number": {"bar": "missed, with an error in a change of 13% (15% among films), against a bar of 10% and 69% for predicting no change", "least_change_taken_as_resolved": "17%"}}}, "atoms_in_the_cell": {"O": 69, "Ta": 10, "Ti": 22}, "density_g_per_cm3": 5.461, "youngs_modulus_gpa": 110.164, "mean_coordination": 5.656, "mean_bond_length_angstrom": 1.956, "formation_energy_ev_per_atom": -3.196, "static_dielectric_constant": 25.319, "refractive_index": 2.334, "tauc_gap_ev": 4.155, "bulk_modulus_gpa": 90.01, "shear_modulus_gpa": 42.501, "electronic_dielectric_constant": 5.148, "hse06_gap_between_levels_at_gamma_ev": 4.17, "failures": [], "structure_from_the_learned_potential": {"cubic_cell_side_angstrom": 10.633, "positions_angstrom": {"O": [[2.973, 10.248, 8.922], [9.285, 7.565, 10.553], [8.494, 6.391, 2.291], [10.175, 6.101, 8.397], [0.605, 9.641, 9.668], [0.044, 4.855, 2.58], [9.036, 2.77, 1.118], [5.116, 10.198, 0.151], [2.486, 0.082, 3.083], [1.195, 2.461, 2.326], [9.322, 0.636, 6.498], [9.498, 7.359, 6.113], [5.862, 2.877, 3.592], [7.895, 0.904, 2.385], [2.176, 4.644, 7.927], [4.059, 7.942, 6.109], [7.376, 9.47, 10.095], [0.048, 4.201, 6.323], [2.565, 8.288, 3.953], [1.277, 3.957, 0.188], [0.058, 1.353, 0.115], [7.515, 9.605, 5.972], [2.4, 9.278, 0.786], [6.839, 6.782, 10.246], [5.722, 9.911, 4.095], [5.028, 6.568, 1.301], [3.737, 4.002, 2.268], [2.762, 10.268, 6.287], [7.953, 5.39, 7.743], [4.454, 8.809, 2.004], [0.033, 0.418, 3.275], [3.629, 1.959, 4.299], [2.028, 3.914, 4.111], [5.805, 4.668, 5.071], [4.454, 4.354, 9.877], [2.415, 6.21, 2.02], [4.378, 7.954, 9.834], [2.79, 1.238, 0.342], [6.467, 1.876, 0.134], [5.867, 3.321, 7.605], [0.214, 8.184, 2.492], [8.365, 5.191, 4.957], [7.265, 4.415, 9.743], [6.778, 7.318, 5.863], [7.045, 8.526, 2.045], [0.857, 1.92, 5.473], [7.557, 1.365, 8.366], [0.879, 1.521, 8.195], [7.129, 1.531, 5.08], [1.908, 8.11, 7.849], [9.4, 9.904, 1.062], [1.81, 6.732, 9.903], [5.604, 10.492, 8.131], [3.701, 5.835, 4.411], [1.589, 6.399, 6.138], [9.441, 4.972, 0.172], [9.588, 3.125, 8.697], [4.798, 5.699, 7.531], [5.107, 1.062, 2.263], [5.543, 7.186, 3.785], [8.326, 3.318, 3.321], [8.728, 8.734, 3.862], [6.69, 4.233, 1.579], [8.418, 3.131, 6.479], [3.587, 2.128, 8.143], [3.559, 3.862, 6.071], [0.536, 9.219, 5.309], [9.244, 9.108, 8.042], [5.131, 0.876, 6.091]], "Ta": [[3.649, 0.075, 1.492], [5.159, 6.411, 5.871], [5.816, 5.154, 0.217], [6.882, 8.499, 4.266], [10.263, 2.181, 6.89], [5.851, 8.367, 0.539], [3.742, 7.197, 2.905], [4.17, 3.852, 4.149], [2.598, 8.462, 9.741], [1.793, 4.337, 1.956]], "Ti": [[9.4, 9.144, 6.251], [1.717, 1.756, 3.863], [6.999, 0.59, 6.691], [3.892, 0.492, 7.5], [4.063, 3.95, 8.035], [10.252, 3.194, 10.378], [9.054, 8.1, 2.084], [2.355, 8.549, 6.051], [9.414, 9.193, 9.872], [6.478, 0.385, 9.671], [1.329, 6.281, 8.215], [7.419, 3.576, 4.841], [1.817, 4.655, 5.915], [5.419, 1.08, 4.262], [7.505, 3.412, 8.173], [1.467, 0.65, 9.678], [9.646, 0.941, 1.806], [6.822, 2.259, 1.866], [0.989, 9.397, 3.525], [8.97, 4.65, 2.114], [8.595, 5.966, 9.539], [9.259, 5.59, 6.44]]}}, "structure_relaxed_by_dft": {"cubic_cell_side_angstrom": 10.644, "positions_angstrom": {"O": [[2.971, 10.242, 8.934], [9.277, 7.571, 10.54], [8.532, 6.385, 2.286], [10.19, 6.112, 8.42], [0.63, 9.639, 9.718], [0.05, 4.826, 2.572], [9.097, 2.778, 1.15], [5.13, 10.218, 0.159], [2.508, 0.081, 3.107], [1.316, 2.448, 2.289], [9.36, 0.641, 6.483], [9.497, 7.42, 6.154], [5.877, 2.883, 3.603], [7.888, 0.921, 2.373], [2.195, 4.665, 7.93], [4.043, 7.935, 6.123], [7.352, 9.423, 10.096], [0.043, 4.223, 6.342], [2.558, 8.298, 3.958], [1.276, 3.972, 0.171], [0.042, 1.348, 0.097], [7.532, 9.644, 5.966], [2.412, 9.244, 0.831], [6.825, 6.757, 10.293], [5.722, 9.94, 4.103], [5.028, 6.565, 1.332], [3.778, 4.046, 2.259], [2.76, 10.269, 6.296], [7.983, 5.382, 7.766], [4.48, 8.83, 2.018], [0.045, 0.43, 3.235], [3.636, 1.979, 4.282], [2.042, 3.937, 4.094], [5.814, 4.69, 5.06], [4.443, 4.342, 9.875], [2.406, 6.226, 2.023], [4.372, 7.964, 9.876], [2.788, 1.191, 0.342], [6.472, 1.863, 0.108], [5.875, 3.291, 7.58], [0.212, 8.203, 2.474], [8.356, 5.206, 5.025], [7.226, 4.406, 9.741], [6.794, 7.35, 5.867], [7.06, 8.523, 2.062], [0.866, 1.959, 5.47], [7.567, 1.343, 8.381], [0.877, 1.54, 8.201], [7.119, 1.534, 5.086], [1.904, 8.108, 7.864], [9.386, 9.914, 1.047], [1.797, 6.729, 9.929], [5.605, 10.48, 8.133], [3.706, 5.857, 4.418], [1.548, 6.409, 6.122], [9.423, 4.959, 0.163], [9.582, 3.119, 8.703], [4.833, 5.682, 7.53], [5.118, 1.078, 2.262], [5.541, 7.219, 3.806], [8.372, 3.338, 3.364], [8.753, 8.743, 3.867], [6.708, 4.196, 1.576], [8.422, 3.094, 6.493], [3.581, 2.125, 8.146], [3.556, 3.872, 6.061], [0.537, 9.241, 5.299], [9.272, 9.184, 8.059], [5.123, 0.891, 6.109]], "Ta": [[3.662, 0.044, 1.51], [5.176, 6.433, 5.87], [5.79, 5.133, 0.243], [6.898, 8.53, 4.261], [10.272, 2.212, 6.894], [5.854, 8.371, 0.545], [3.748, 7.2, 2.907], [4.193, 3.875, 4.141], [2.578, 8.464, 9.774], [1.802, 4.354, 1.949]], "Ti": [[9.421, 9.221, 6.262], [1.746, 1.761, 3.865], [6.989, 0.601, 6.708], [3.887, 0.484, 7.518], [4.074, 3.956, 8.025], [10.272, 3.195, 10.384], [9.062, 8.105, 2.082], [2.341, 8.55, 6.059], [9.432, 9.206, 9.886], [6.483, 0.351, 9.675], [1.324, 6.286, 8.235], [7.434, 3.579, 4.857], [1.817, 4.667, 5.903], [5.414, 1.089, 4.287], [7.506, 3.403, 8.186], [1.476, 0.659, 9.677], [9.646, 0.947, 1.797], [6.76, 2.226, 1.848], [0.998, 9.407, 3.516], [8.977, 4.631, 2.119], [8.571, 5.959, 9.559], [9.296, 5.656, 6.464]]}}, "run_times": ["melt and quench on the learned potential PET-MAD-S 1.6 (with VASP's single points, to correct its pressure), 4 runs (97 to 104 atoms): 7,814 to 9,356 s each on 4 vCPUs (AMD EPYC).", "r²SCAN+rVV10 relaxation in VASP, 6 runs (97 to 104 atoms): 406 to 6,473 s each on 16 vCPUs (AMD EPYC, Intel Xeon).", "r²SCAN response to a field in VASP, 4 runs (97 to 104 atoms): 1,071 to 2,686 s each on 16 vCPUs (AMD EPYC, Intel Xeon).", "r²SCAN+rVV10 force constants in VASP, 4 runs (97 to 104 atoms): 723 to 1,175 s each on 16 vCPUs (AMD EPYC, Intel Xeon).", "r²SCAN+rVV10 elastic constants in VASP, 6 runs (97 to 104 atoms): 631 to 3,442 s each on 16 vCPUs (AMD EPYC, Intel Xeon).", "HSE06 levels in VASP, 4 runs (97 to 104 atoms): 203 to 495 s each on 16 vCPUs (AMD EPYC, Intel Xeon).", "r²SCAN optical spectrum in VASP, 4 runs (97 to 104 atoms): 633 to 1,307 s each on 16 vCPUs (AMD EPYC, Intel Xeon).", "melt and quench on the learned potential PET-MAD-S 1.6, 2 runs (97 to 104 atoms): 4,672 to 5,036 s each on 4 vCPUs (Intel Xeon)."]}